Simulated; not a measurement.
{"film": "amorphous In–Ga–Zn oxide (In:Ga:Zn = 2:1:1)", "defect": "an oxygen vacancy", "series": "Oxygen vacancies in amorphous In–Ga–Zn oxide (In:Ga:Zn = 2:1:1), from site to site", "method": "Plane-wave PAW DFT in our DFT code, at the one k-point (¼, ¼, ¼) and at the film's own fixed lattice. r²SCAN found the structures, with the middle of a smooth cutoff at 330 eV in the searches and then at 540 eV. HSE06, DD-PBE0 and HISS are single points at those structures, at 510 eV. DD-PBE0 has 1/ε∞ = 0.267 of exact exchange, by the film's calculated ε∞, and HISS is a double range-separated hybrid. An even number of electrons was relaxed without spin, and then tested for a lower magnetic state in r²SCAN, but in the hybrids only at saddles with a narrow gap. \"HSE06, relaxed\" is no single point, but has each structure converged again in HSE06. At each charge DFT relaxed starting structures about the site, and for a full shell that stayed there a learned potential proposed more. The lowest form at the site was taken, which needn't be the lowest in the cell. Where hops were searched, it then settled, step by step, into any lower minimum that it reaches with its electrons kept, either over less than 0.2 eV or, if that minimum is no hop away, by a way no higher than its lowest hop. Values are for the settled form unless they say otherwise. A vacancy lies at that O site of the perfect film which is left over when all O are matched to those by the least movement, so it can move while trapped electrons stay on some of the same metals. An ionised one often settles at another site, and its main level then includes that move. Annealing, which wasn't done, would let an ionised one find lower sites and the glass close up further about it, and so raise its levels. A formation energy has the Fermi level at the conduction edge, counts O from ½O₂ and H from ½H₂ at rest, and has Kumagai and Oba's correction for a charge's images. A level (q/q′) is the Fermi level at which those charges tie. Levels are counted from the same method's conduction edge in the perfect cell, with its atoms at rest, so a negative one is in the gap and a positive one in the band. That edge is at Γ, from a 2×2×2 mesh. Electrons that spread over more than a quarter of the atoms are the band's, and give no value. Atoms' shares and charges, lengths and harmonic wavenumbers are r²SCAN's. A free energy adds the ideal gas and three modes for each atom that comes or goes, and no other change in the film's vibrations or edges. To see whether the glass itself had relaxed, each full shell's form was undone, with any missing O put back in the best of up to 25 holes. A form one hop away wasn't, and may include such a gain. It's the end of one of the lowest few hops, and others may end lower. In, Ga and Zn count as bonded to O within 2.65, 2.35 and 2.5 Å, and to H within 2.45, 2.2 and 2.25. A bond to O is broken or made if it passes that by 0.15 Å on both sides. Coordinates are in Å from the O, the vacant site, the H or the middle of two H.", "film's_making": "The film is modelled by 8 cubic, periodic and stoichiometric cells of 171 atoms, with no surface and no hydrogen of their own. A learned potential cooled each from a melt, at 10 K/ps from 1,900 to 700 K, at no pressure. r²SCAN relaxed the cells to zero pressure, though a cube keeps a shear stress of about 1 GPa, and aged them: it put a vacancy (neutral, and +2) or a proton at each O, or a hydride beside each metal atom, relaxed, undid that and relaxed again, and kept any form that was over 0.04 eV lower with no O–O or metal–metal bond. A wider search can still find lower ones. A sputtered or ALD film isn't made so, and its structure may differ.", "known_errors": "At 34 sites r²SCAN's search was repeated with twice the effort and another seed. Of their 60 forms, 49 kept their energy within 0.05 eV. Seven came out lower, by up to 0.4 eV (about 30% of r²SCAN's gap), and four higher, by up to 0.75. Forms in five compositions were relaxed again in cells eight times as large, in r²SCAN at the lower cutoff and with no new search. Some bare vacancies then gave their electrons to the band, and fell by 0.4 to 1.5 eV (30% of r²SCAN's gap or more), so the small cell can hold forms that a film wouldn't. They were all three neutral ones whose filled level lay within 0.3 eV of the conduction edge, three of 13 from there to 0.7, and seven of nine at +1 within 0.6, but none of 13 deeper forms. With electrons kept at the defect, 39 levels moved by 0.05 eV (root mean square; 4% of that gap), and 81 formation energies by 0.06, but 20 others, in which more than five atoms move over 0.5 Å, by 0.18 (15%). At the same structures, 16 r²SCAN levels differed in VASP by 0.04 eV, and 40 formation energies by 0.07 (root mean squares; 3 and 5% of the gap). From each method's conduction edge, 29 levels lay on average 0.57 eV higher in r²SCAN than in the RPA with G₀W₀'s edge, and 0.40 higher in HSE06 (19 and 14% of G₀W₀'s gap). DD-PBE0's and HISS's differed from the RPA's by 2 and 5% of it (root mean squares), though their gaps are 17% wider. Where the ionised vacancy barely stays at its site, how far it settles depends on the search. ", "lab_check": "We found no measured thermodynamic level or formation energy of this defect in an amorphous film, so those and their trends with composition are unchecked. In crystalline ZnO, each method makes the vacancy deep, with no stable +1 charge, as is observed. Its filled level's depth there was 32% (1.0 eV) less than its absorption peak's energy in HSE06, which misses our bar of 0.8 eV, and 9 to 11% less in DD-PBE0 and HISS. With no bar set, 53 neutral vacancies' filled levels in amorphous InGaZnO₄ were compared with the mean optical depths of states in two sorts of transistor, which were put down to vacancies only by comparison with DFT. On average HSE06's were 17 and 31% too shallow, DD-PBE0's 36 and 13% too deep, and HISS's within 15%. HSE06's gap of amorphous InGaZnO₄ is 21% under measured ones, and DD-PBE0's and HISS's are 8 to 9% over.", "cell": {"atoms": "In36 Ga18 Zn18 O99", "side_Å": 13.01, "film's_density_g/cm³": 6.1}, "site": "cell 2, site 152 (InGa2), an O that was chosen at random, apart from its cell's others", "that_O_in_the_perfect_film": {"its_metals_(and_how_many_O_each_has)": "Ga at 1.83 Å (4 O), Ga at 1.88 Å (4 O), In at 2.12 Å (6 O)", "Bader_charge_e": -1.31, "electron's_potential_energy_over_the_mean_at_O_eV": -0.31, "atoms_within_3.5_Å_xyz": "O 0.00 0.00 0.00; Ga -0.92 -1.44 -0.65; Ga 0.63 1.33 -1.16; In -0.99 1.19 1.45; O 2.36 1.20 -0.54; O -2.69 0.52 0.44; O 0.56 -2.09 -1.78; O -0.33 2.76 -0.42; O -0.78 -2.60 0.85; O 0.14 0.96 -2.87; In 3.04 -0.44 0.63; Zn 0.01 -1.85 2.59; O -0.83 -0.16 3.12; O 0.54 2.33 2.33; O -2.19 -1.94 -1.82"}, "cell's_gap_eV": {"r²SCAN": 1.25, "HSE06": 2.3, "DD-PBE0": 3.16, "HISS": 3.23, "HSE06, relaxed": 2.42}, "calculated_static_permittivity_in_the_correction": 13.8, "charges": [{"charge": "+2", "starting_structures": "29, of which 5 went to another place or bonding", "film's_change": {"furthest_move": "Ga by 1.34 Å", "move_over_0.5_Å": "2 Ga, 3 O and 1 Zn", "bonds_broken": "1 In–O, 1 Ga–O and 1 Zn–O", "bonds_made": "3 Ga–O and 1 Zn–O"}, "atoms_within_3.5_Å_xyz": "In -0.82 1.33 1.37; O -2.28 0.41 0.22; O 2.28 1.03 -0.27; Ga -2.11 -1.46 0.00; O -0.78 -2.40 0.89; O -0.11 2.69 -0.41; Ga 1.26 1.89 -1.55; O 0.75 -2.13 -1.93; O 0.25 1.17 -2.89; O -0.79 -0.07 3.05; Zn -0.01 -1.80 2.63; In 3.19 -0.55 0.78; O 0.58 2.43 2.39; O 2.33 0.10 2.59; O -2.34 -1.93 -1.73", "formation_energy_eV": {"r²SCAN": 3.14, "HSE06": 3.28, "DD-PBE0": 4.04, "HISS": 4.33, "HSE06, relaxed": 3.37}, "of_which_the_images'_correction_in_r²SCAN_eV": 0.32, "a_lower_form_one_hop_away": {"hop": "the vacancy moves", "barrier_in_r²SCAN_eV": 0.91, "formation_energy_eV": {"r²SCAN": 2.79, "HSE06": 3.03, "DD-PBE0": 3.8, "HISS": 4.14, "HSE06, relaxed": 3.14}}}, {"charge": "+1", "starting_structures": "4, of which 4 gave electrons to the conduction band", "no_form": "r²SCAN found none here, and the hybrids weren't tried."}, {"charge": "0", "starting_structures": "35, of which 3 gave electrons to the conduction band and 1 went to another place or bonding", "trapped_electrons": {"of_the_highest_filled_level": "Ga with 3 O has 16% (and gains 0.61 e), Ga with 3 O has 13% (and gains 0.51 e)", "closest_of_those_metals": "Ga–Ga at 2.64 Å, against 3.22 in the perfect film"}, "film's_change": {"furthest_move": "Ga by 0.33 Å"}, "atoms_within_3.5_Å_xyz": "Ga 0.43 1.08 -1.06; Ga -0.85 -1.19 -0.65; In -1.01 1.20 1.44; O 2.19 1.06 -0.42; O -0.70 -2.42 0.84; O -0.40 2.66 -0.38; O 0.62 -2.01 -1.75; O -2.67 0.49 0.41; O 0.17 1.00 -2.87; Zn 0.06 -1.83 2.64; O -0.82 -0.14 3.11; In 3.12 -0.50 0.69; O 0.52 2.30 2.33; O -2.11 -1.93 -1.78", "trapped_electrons'_Kohn–Sham_level_eV": {"r²SCAN": -0.83, "HSE06": -1.49, "DD-PBE0": -2.28, "HISS": -2.1, "HSE06, relaxed": -1.54}, "formation_energy_eV": {"r²SCAN": 4.01, "HSE06": 3.86, "DD-PBE0": 3.91, "HISS": 4.34, "HSE06, relaxed": 3.85}}], "level_(+2/0)_from_the_conduction_edge_eV": {"r²SCAN": 0.44, "HSE06": 0.29, "DD-PBE0": -0.07, "HISS": 0.01, "HSE06, relaxed": 0.24}, "that_level_with_the_lower_forms_one_hop_away_eV": {"r²SCAN": 0.61, "HSE06": 0.41, "DD-PBE0": 0.06, "HISS": 0.1, "HSE06, relaxed": 0.35}, "stable_charge_at_the_conduction_edge,_before_any_hop": {"r²SCAN": "+2", "HSE06": "+2", "DD-PBE0": "0", "HISS": "+2", "HSE06, relaxed": "+2"}, "those_methods_agree_on_it": false, "notes": ["In DD-PBE0, the other charge is the stable one after that hop."], "note_on_the_runs": "A run of rough relaxations has up to four, with the time of all and the steps of the longest.", "run_times": ["rough r²SCAN relaxations of a search, in our DFT code, 30 runs (170 to 171 atoms): 37 to 683 s each on 8 vCPUs (AMD EPYC).", "relaxations with a learned potential, and not DFT, 2 runs (170 atoms): 6 to 7 s each on one shared H100.", "r²SCAN relaxation and single point, in our DFT code, 3 runs (170 to 171 atoms): 257 to 267 s each on 8 vCPUs (AMD EPYC).", "single points in HSE06, DD-PBE0, HISS, with the search for lower states, in our DFT code, 2 runs (170 to 171 atoms): 49 to 51 s each on one H100.", "HSE06 relaxation and single point, in our DFT code, 3 runs (170 to 171 atoms): 20 to 28 s each on one H200.", "rough r²SCAN relaxations of a search, in our DFT code (170 atoms): 507 s on 4 vCPUs (Intel Xeon).", "single points in HSE06, DD-PBE0, HISS, with the search for lower states, in our DFT code (170 atoms): 44 s on one H200.", "the molecule O₂ in each method, in our DFT code (2 atoms): 291 s on 8 vCPUs (AMD EPYC).", "r²SCAN force constants by finite differences, in our DFT code (171 atoms): 304 s on 8 vCPUs (Intel Xeon).", "single points in r²SCAN, HSE06, DD-PBE0, HISS, with the search for lower states, in our DFT code (171 atoms): 126 s on one H200.", "single points in HSE06, with the search for lower states, in our DFT code (171 atoms): 46 s on one H200."]}